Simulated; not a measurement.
{"formula": "CuRh2S4", "space_group": "Fd-3m", "property": "relaxed structure and ground state", "method": {"name": "optB86b-vdW", "program": "VASP 6.6.1", "in_general": "The crystal is relaxed with density functional theory in VASP, a plane-wave PAW code, using optB86b-vdW, a nonlocal van der Waals functional, with spin. DFT starts from a learned potential's guess (PET-MAD or PET-OMat) where that lies near the starting structure, and from the starting structure too where the guess goes far. A few collinear magnetic orders are tried wherever a moment survives, and the relaxation keeps the starting symmetry unless such an order lowers it. All this is at 0 K, for perfectly ordered crystals, without zero-point energy, spin–orbit coupling or a Hubbard U. VASP gives the energies, forces and stresses, and our own optimiser moves the atoms and the cell, with the stress corrected for the finite cutoff."}, "values": {"volume_Å3_per_atom": 16.86, "density_g_per_cm3": 5.59, "formation_energy_eV_per_atom": -0.502, "band_gap_eV": 0.0, "magnetic_order": "none"}, "structure": {"origin_choice": 2, "cell": {"a": 9.81}, "sites": [["Cu", "8a", 0.125, 0.125, 0.125], ["Rh", "16d", 0.5, 0.5, 0.5], ["S", "32e", 0.259, 0.259, 0.259]], "relaxed_in": "optB86b-vdW", "starting_structure": "a measured one from the Crystallography Open Database", "before_relaxation": {"space_group": "Fd-3m", "origin_choice": 2, "cell": {"a": 9.791}, "sites": [["Cu", "8a", 0.125, 0.125, 0.125], ["Rh", "16d", 0.5, 0.5, 0.5], ["S", "32e", 0.259, 0.259, 0.259]]}}, "measured": ["Measured at an unlisted temperature: a = 9.791 Å (Riedel et al., Journal of Solid State Chemistry, 1981; COD 9012150). The relaxed volume is 0.6% larger. In the measured cell, the relaxed fractional coordinates put every atom within 0.01 Å of its measured place."], "notes_on_the_results": {"notes": ["Relaxed CuRh₂S₄: space group Fd-3m, 14 atoms in the primitive cell, 16.86 Å³ per atom, 5.59 g/cm³", "Neighbours: Cu has 4 S at 2.28 Å [CuS₄ tetrahedron]. Rh has 6 S at 2.37 Å [RhS₆ octahedron, angles 86 to 94°]. S has 1 Cu at 2.28 Å and 3 Rh at 2.37 Å. The shortest Rh–Rh distance is 3.47 Å.", "Formation energy: −0.502 eV per atom, from fcc Cu (space group Fm-3m), fcc Rh (space group Fm-3m) and orthorhombic S₈ (space group Fddd).", "Magnetism: no moments. No lower state came from starting with parallel spins.", "Band gap (optB86b-vdW): none, so it is a metal. The density of states at the Fermi level, averaged over about 0.1 eV, is 0.74 per eV per atom."]}, "run_times": {"this_calculation": ["VASP, optB86b-vdW single point, 4 runs (14 atoms): from 46 s (5×5×5 k-mesh, light settings) to 98 s (6×6×6 k-mesh) on 16 vCPUs, summing to 5.1 min.", "The learned potential PET-OMat, finite-difference Hessian to precondition DFT's relaxation (14 atoms): 9 s on 4 vCPUs (Intel Xeon).", "VASP, optB86b-vdW relaxation (14 atoms, 5×5×5 k-mesh, 3 steps): 4.6 min on 16 vCPUs (Intel Xeon).", "VASP, optB86b-vdW single point with band energies (14 atoms, 6×6×6 k-mesh, bands at 29 k-points): 2.2 min on 16 vCPUs (AMD EPYC).", "Together these used 3.2 vCPU-hours."]}}